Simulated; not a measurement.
{"formula": "Co4Ga3Al", "space_group": "P4/mmm", "property": "vacancy", "of": {"defect": "Co vacancy", "charge": 0}, "method": {"name": "r²SCAN supercell, relaxed in a fixed cell", "program": "dft", "known_error": "In 25 pure metals the vacancy's energy was 0.3 eV from the measured one on average and up to 1.1 eV off; no alloy or metallic compound was checked, and of magnetic compounds only two oxides, whose O vacancies were 0.3 and 0.9 eV too high."}, "notes": ["An element's sites are numbered in the order in which the structure lists them.", "The remaining notes are on the crystal's structure and ground state.", "r²SCAN can give a metal moments that are too large, or that the real one lacks, and can choose the wrong order."], "structure": {"cell": {"a": 2.872, "c": 11.195}, "sites": [["Co", "2g", 0, 0, 0.1257], ["Co", "2g", 0, 0, 0.3747], ["Ga", "1c", 0.5, 0.5, 0], ["Ga", "2h", 0.5, 0.5, 0.2513], ["Al", "1d", 0.5, 0.5, 0.5]], "relaxed_in": "r²SCAN", "starting_structure": "a calculated one from the Alexandria database"}, "values": {"formation_energy_with_its_atom_put_in_its_element_eV": null, "element_as": null, "change_of_net_moment_muB": null}, "ground_state": {"method": "r²SCAN", "program": "dft", "energy_above_hull_meV_per_atom": 0, "magnetic_order": "antiferromagnetic"}, "notes_on_the_results": {"notes": ["Its energy isn't settled. It changes the moments of atoms over 5.6 Å away by up to 0.4 μB, so the supercell has left the crystal's magnetic state. In a supercell of 96 atoms that repeats every 10.4 Å, the calculation gave 0.28 eV for the vacancy on Co1, against ferromagnetic fcc Co (space group Fm-3m, lower in r²SCAN than its usual form). The cell's net moment changed by 0.94 μB. A lone vacancy's energy in this crystal may be very different, so nothing here counts as a value. A learned potential (PET-OMat) gave DFT its first guess."]}, "run_times": {"this_property": ["The learned potential PET-OMat, relaxations of a supercell with a vacancy (95 atoms, 2 defect positions): 46 s on 16 vCPUs (AMD EPYC).", "r²SCAN relaxation in a fixed cell, 3 runs (18 k-points, spin-polarised, 4 steps): from 6.0 min (95 atoms) to 8.6 min (96 atoms) on 16 vCPUs (Intel Xeon), summing to 22 min.", "r²SCAN single point, 3 runs (spin-polarised): from 2.0 min (8 atoms, 1,800 k-points) to 7.1 min (95 atoms, 18 k-points) on 16 vCPUs (Intel Xeon), summing to 16 min.", "r²SCAN single point (8 atoms, 216 k-points, spin-polarised): 35 s on 4 vCPUs (Intel Xeon).", "r²SCAN single point (95 atoms, 150 k-points, spin-polarised): 21 min on 32 vCPUs (Intel Xeon).", "Together these used 21 vCPU-hours.", "Its runs, timed or not, include those on the perfect crystal, but not any shared ones behind its element's energy."]}}